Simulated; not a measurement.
{"formula": "Cu2MgTiSe4", "space_group": "I-42m", "property": "dielectric response", "method": {"name": "r²SCAN perturbation theory, at 0 K", "program": "dft", "known_error": "In our tests against measurements, in r²SCAN, electronic permittivities over 5, in transition metals' compounds, were typically 16% too high (12 crystals), and static ones under 20 in those compounds were 13% off (10, mostly measured at room temperature)."}, "notes": ["In our tests on crystals that have gaps under 1.5 eV and no Pb or Bi, the electronic permittivity was up to 40% off.", "Our six compounds of Cu had electronic permittivities 15 to 38% too high.", "The indices and the reflectance, at normal incidence, hold well below the gap and above the vibrations, and the polarisability is by Clausius and Mossotti's relation. A single permittivity is a mean over directions, and the single index and the reflectance follow from the mean electronic permittivity. The principal indices are listed lowest first, and the birefringence is their spread.", "Tensors have x along a and y in the plane of a and b, and a Born tensor is that of the atom at its site's listed position, with a row for each direction of the field.", "The listed frequencies are harmonic, at Γ and transverse, with each degenerate set given once. Stability away from Γ wasn't calculated.", "The static permittivity is for a cell that keeps its shape, so it leaves out any part from a piezoelectric strain.", "The remaining notes are on the crystal's structure and ground state.", "r²SCAN puts Cu's and Ag's filled d levels too high, so such a compound's gap is typically 0.6 to 1.1 eV too narrow, and can close."], "caution": "Some of these results are doubtful; see the notes after them.", "structure": {"cell": {"a": 5.737, "c": 11.089}, "sites": [["Cu", "4d", 0, 0.5, 0.25], ["Mg", "2a", 0, 0, 0], ["Ti", "2b", 0, 0, 0.5], ["Se", "8i", 0.2377, 0.2377, 0.3691]], "relaxed_in": "r²SCAN", "starting_structure": "a calculated one from the Alexandria database"}, "values": {"static_permittivity": 12.5, "electronic_permittivity": 9.64, "ionic_permittivity": 2.9, "refractive_index": 3.1, "principal_refractive_indices": [2.98, 2.98, 3.339], "birefringence": 0.359, "reflectance_below_the_gap": 0.263, "electronic_polarisability_Å3_per_formula_unit": 32.3, "static_permittivity_tensor": [[11.9, 0, 0], [0, 11.9, 0], [0, 0, 13.9]], "electronic_permittivity_tensor": [[8.88, 0, 0], [0, 8.88, 0], [0, 0, 11.1]], "born_charges_e": [{"site": "Cu", "mean": 0.88, "tensor": [[0.82, -0.08, 0], [0.08, 0.82, 0], [0, 0, 0.99]]}, {"site": "Mg", "mean": 2.23, "tensor": [[2.66, 0, 0], [0, 2.66, 0], [0, 0, 1.35]]}, {"site": "Ti", "mean": 3.35, "tensor": [[2.86, 0, 0], [0, 2.86, 0], [0, 0, 4.34]]}, {"site": "Se", "mean": -1.84, "tensor": [[-1.79, -0.93, 0.49], [-0.93, -1.79, 0.49], [0.88, 0.88, -1.92]]}], "infrared_active_frequencies_cm-1": [62, 81, 91, 141, 161, 183, 260, 265, 317, 327], "permittivity_that_each_adds": [0.0, 0.21, 0.08, 0.24, 0.06, 0.19, 0.02, 1.19, 0.34, 0.58], "other_optical_frequencies_cm-1": [53, 164, 166, 188, 215], "highest_polar_longitudinal_frequency_cm-1": 352}, "ground_state": {"method": "r²SCAN", "program": "dft", "energy_above_hull_meV_per_atom": 73, "magnetic_order": "none"}, "notes_on_the_results": {"notes": ["The k-mesh may be coarse for the vibrations. It wasn't refined further, since a small error in their forces would change the static permittivity by under 4%.", "The least direct gap is only 0.87 eV in r²SCAN, whose gaps are usually too narrow, so the electronic permittivity and the figures that grow with it may be too large. In our tests r²SCAN's ε∞ was 7% above measurement in GaAs, but 29% in Cu₂O, whose band edge has d states.", "Of the 2.90 that the ions add to the mean permittivity, 1.19 comes from the vibration at 265 cm⁻¹ (kinetic energy 76% Mg and 22% Se), 0.58 from that at 327 cm⁻¹ (71% Ti and 25% Se) and 0.34 from that at 317 cm⁻¹ (71% Ti and 25% Se). The lowest vibration that adds 0.1 or more is at 81 cm⁻¹ (49% Se and 40% Cu), and adds 0.21. The polar vibrations' mean frequency, weighted by what each adds and taken over inverse squares, is 182 cm⁻¹.", "The lowest optical vibration's kinetic energy is 71% Cu and 29% Se, and the highest one's 71% Ti and 25% Se."]}, "run_times": {"this_property": ["r²SCAN DFPT Γ-point phonons, permittivity and Born charges with their ground state (8 atoms, 147 k-points, further k-points of its own for the field's response): 54 s on 16 vCPUs (Intel Xeon)."]}}